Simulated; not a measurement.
{"formula": "ZnP2S6", "space_group": "C2/c", "property": "Bader charges", "method": {"name": "r²SCAN, with Bader's analysis of the density", "program": "our DFT code", "known_error": "In our tests on over 100 crystals, our DFT code's and VASP's mean charges of an element differed by 0.01 e in the median, and by about 0.3 e at most, in perchlorates, where our DFT code's match a calculation with all the electrons."}, "notes": ["Sites are numbered by element in the order of the structure's list, and are given only where an element's atoms differ by 0.05 e or more.", "A Bader charge is not an oxidation state: in a salt it's usually smaller, and in an alloy it also counts how the atoms share the space.", "Our own script averages the atoms' charges, and gives any maximum of the density on a bond between two like atoms of a non-metal or metalloid to those atoms.", "The remaining notes are on the crystal's structure and ground state.", "The gap in r²SCAN is typically 20 to 30% too narrow, by our tests."], "structure": {"cell": {"a": 12.508, "b": 12.54, "c": 5.671, "beta": 116.63}, "sites": [["Zn", "4e", 0, 0.2132, 0.25], ["P", "8f", 0.219, 0.4152, 0.3005], ["S", "8f", 0.1067, 0.0864, 0.5923], ["S", "8f", 0.1299, 0.2854, 0.1034], ["S", "8f", 0.1515, 0.44, 0.5793]], "relaxed_in": "r²SCAN", "starting_structure": "a calculated one from the Alexandria database"}, "values": {"mean_charges_e": {"Zn": 0.98, "P": 1.59, "S": -0.7}, "charges_of_unlike_sites_e": {"S1": -0.8, "S2": -0.76, "S3": -0.53}, "mean_basin_volumes_Å3": {"Zn": 13.3, "P": 10.5, "S": 27.4}}, "ground_state": {"method": "r²SCAN", "program": "our DFT code", "energy_above_hull_meV_per_atom": 45, "magnetic_order": "none"}, "run_times": {"this_property": ["Our DFT code, r²SCAN single point with Bader charges (18 atoms, 90 k-points): 13 s on 16 vCPUs (AMD EPYC)."]}}